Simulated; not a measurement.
{"formula": "Cu2HgI4", "space_group": "P-42m", "property": "large polarons", "method": {"name": "r²SCAN+rVV10, by Fröhlich's model and Feynman's solution of it, from the band masses, the Born charges and the vibrations at Γ, with the response to a field in r²SCAN", "program": "dft", "known_error": "In our tests on six simple semiconductors and halides, the electrons' coupling lay within 20% of the value that follows from measurements in five (listed by Devreese, arXiv:cond-mat/0004497) and was half of it in CuCl (whose measured phonon we took from memory), and holes, edges of d or f bands and compounds of Pb, Bi or Po weren't tested."}, "notes": ["Spin–orbit coupling is left out. Where an edge is made of the levels of Hg or I, other than s levels, it can change that carrier's mass severalfold, and the other values change with the mass.", "Masses are in electron masses, at the polar phonons' energy from each band edge, and α is the Fröhlich coupling. The model leaves out short-range forces, which can trap a carrier whatever its α.", "The remaining notes are on the crystal's structure and ground state.", "r²SCAN binds monovalent Cu in halides too weakly against divalent Cu and the metal, by 0.3 to 0.5 eV for each Cu atom in our tests against measurement. So it makes the real CuCl, CuBr and CuI unstable, and halides with less Cu too stable.", "r²SCAN+rVV10 puts Cu's and Ag's filled d levels too high, so such a compound's gap is typically 1 to 2 eV too narrow, and can close.", "With spin–orbit coupling a gap in r²SCAN+rVV10 is usually too narrow, so it needn't be nearer the real one than the gap without."], "caution": "Some of these results are doubtful; see the notes after them.", "structure": {"cell": {"a": 6.037, "c": 6.227}, "sites": [["Cu", "2e", 0.5, 0, 0], ["Hg", "1b", 0.5, 0.5, 0.5], ["I", "4n", 0.2308, 0.2308, 0.2371]], "relaxed_in": "r²SCAN+rVV10", "starting_structure": "a calculated one from the Materials Project"}, "values": {"electron_frohlich_coupling": null, "electron_polaron_binding_meV": null, "electron_polaron_mass_m_e": null, "hole_frohlich_coupling": null, "hole_polaron_binding_meV": null, "hole_polaron_mass_m_e": null, "mean_longitudinal_polar_phonon_meV": null}, "ground_state": {"method": "r²SCAN+rVV10", "program": "dft", "energy_above_hull_meV_per_atom": 10, "magnetic_order": "none"}, "notes_on_the_results": {"notes": ["A polar vibration is so soft that the coupling depends on small errors in the forces. The lowest polar one lies at 32 cm⁻¹, and its kinetic energy is 42% Hg, 41% I and 18% Cu. Adding (2.5 meV)² to the square of each vibration's energy changes the coupling by more than our limit of 8%.", "ε∞ is 6.58 and ε₀ is 9.60, and 1/ε∞ − 1/ε₀, as a mean over directions, is 0.0477. The longitudinal polar modes that screen most lie between 4 and 17 meV. One mean stands for them only roughly. Of all this, only ε∞ counts as a value.", "Electrons, at A: the conductivity mass is 0.24, and α uses ⟨√m⟩² = 0.24. Summed over the polar modes, α is 0.84, and with a mean phonon of 12 meV the length √(ħ/2mω) is 36.6 Å. The polaron is bound by 9.9 meV, and its mass is 0.28. Another valley at Γ, 0.06 eV further from the gap, is left out. None of these numbers for the electrons counts as a value, since they rest on that soft vibration.", "Holes, at Γ: the conductivity mass is 0.72, and α uses ⟨√m⟩² = 0.75, over 3 bands. Summed over the polar modes, α is 1.48, and with a mean phonon of 12 meV the length √(ħ/2mω) is 20.9 Å. The polaron is bound by 17.5 meV, and its mass is 1.0. With the band's anisotropy, the coupling is taken to add to the polaron's mass as α = 1.71 would in a round band. By direction and band, the masses run from about 0.21 to 3.2 or more, so one mass stands for them only roughly. None of these numbers for the holes counts as a value, since they rest on that soft vibration.", "With so narrow a calculated gap, ε∞ and a light band's mass can be far off, and the polarons' values with them."]}, "run_times": {"this_property": ["r²SCAN+rVV10 finite-difference Γ-point phonons with their ground state (7 atoms, 180 k-points): 97 s on 16 vCPUs (Intel Xeon).", "r²SCAN DFPT permittivity and Born charges with their ground state (7 atoms, 180 k-points, 8×8×8 k-mesh for the density and further k-points of its own for the field's response): 67 s on 16 vCPUs (Intel Xeon).", "r²SCAN+rVV10 single point with band energies, 4 runs (7 atoms, 5×5×5 k-mesh): from 16 s (bands at 3 k-points) to 42 s (bands at 49 k-points) on 4 vCPUs (Intel Xeon), summing to 1.9 min.", "Together these used 51 vCPU-minutes."]}}